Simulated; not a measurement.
{"formula": "C9H7Mo2N7O6", "space_group": "P-1", "property": "band gap under pressure", "method": {"name": "r²SCAN+rVV10, from cells of slightly less and more volume with the shape and atoms relaxed, at 0 K", "program": "dft", "known_error": "In our tests of r²SCAN on nine mostly stiff crystals without moments, the gap's dE/d ln V was on average 1.0 eV from the measured one and its dE/dP 7 meV per GPa, though a soft crystal's error per GPa can be many times that."}, "notes": ["The remaining notes are on the crystal's structure and ground state.", "The gap in r²SCAN+rVV10 is typically 20 to 30% too narrow, by our tests."], "values": {"gap_slope_with_pressure_meV_per_GPa": null, "gap_slope_with_log_volume_eV": null, "least_direct_gap_slope_with_log_volume_eV": null, "hydrostatic_bulk_modulus_GPa": null}, "structure": {"cell": {"a": 7.145, "b": 7.221, "c": 13.326, "alpha": 87.33, "beta": 80.65, "gamma": 87.33}, "sites": [["Mo", "2i", 0.1836, 0.1204, 0.4323], ["Mo", "2i", 0.2036, 0.6178, 0.462], ["C", "2i", 0.0335, 0.3173, 0.746], ["C", "2i", 0.1669, 0.265, 0.9502], ["C", "2i", 0.2551, 0.281, 0.0346], ["C", "2i", 0.2658, 0.1348, 0.6804], ["C", "2i", 0.2768, 0.2245, 0.8571], ["C", "2i", 0.4418, 0.7937, 0.0667], ["C", "2i", 0.4523, 0.257, 0.0262], ["C", "2i", 0.449, 0.7141, 0.889], ["C", "2i", 0.4719, 0.1899, 0.8489], ["O", "2i", 0.0976, 0.381, 0.4427], ["O", "2i", 0.1295, 0.8732, 0.495], ["O", "2i", 0.1508, 0.0789, 0.3124], ["O", "2i", 0.3119, 0.557, 0.5642], ["O", "2i", 0.3813, 0.6423, 0.3624], ["O", "2i", 0.4222, 0.1304, 0.4254], ["N", "2i", 0.0133, 0.2901, 0.6521], ["N", "2i", 0.16, 0.1761, 0.6109], ["N", "2i", 0.192, 0.2212, 0.7675], ["N", "2i", 0.2195, 0.6934, 0.8061], ["N", "2i", 0.2579, 0.7375, 0.8946], ["N", "2i", 0.3838, 0.6458, 0.7512], ["N", "2i", 0.4688, 0.3444, 0.2017], ["H", "2i", 0.0137, 0.2823, 0.9591], ["H", "2i", 0.0571, 0.5935, 0.2026], ["H", "2i", 0.1697, 0.3091, 0.1077], ["H", "2i", 0.2901, 0.8199, 0.0723], ["H", "2i", 0.391, 0.0441, 0.67], ["H", "2i", 0.3916, 0.6047, 0.6775], ["H", "2i", 0.4423, 0.843, 0.2231]], "relaxed_in": "r²SCAN+rVV10", "starting_structure": "a measured one from the Crystallography Open Database"}, "ground_state": {"method": "r²SCAN+rVV10", "program": "dft", "energy_above_hull_meV_per_atom": 240, "band_gap_eV": 2.3, "magnetic_order": "none"}, "notes_on_the_results": {"notes": ["Under pressure the structure rearranges, with atoms moving by up to 0.15 Å, so the numbers that follow may be far off, and don't count as results. With 2% less and more volume (steps of 0.02 in ln V), and the shape and atoms relaxed, the pressure changes by +0.28 and −0.25 GPa, which is a bulk modulus of 13.2 GPa. Each 1% of volume changes a by 0.42%, b by 0.01% and c by 0.44%, and the angles too. The r²SCAN+rVV10 gap changes by −26 meV when squeezed and by +24 meV when stretched, so dE/d ln V is 1.26 eV and dE/dP is −94.9 meV per GPa. The least direct gap changes by −2 meV when squeezed and by +29 meV when stretched. Those make no single slope. The squeezed side alone gives a dE/d ln V of 0.09 eV and the stretched side 1.43, and neither counts as a result."]}, "run_times": {"this_property": ["r²SCAN+rVV10 relaxation in a fixed cell, 11 runs (62 atoms, 72 k-points): from 77 s (1 step) to 5.8 min (10 steps) on 16 vCPUs, summing to 39 min.", "r²SCAN+rVV10 single point with band energies, 3 runs (62 atoms, 16 k-points): from 31 s to 37 s (both of those: bands at 37 k-points) on 16 vCPUs (Intel Xeon), summing to 1.7 min.", "Together these used 11 vCPU-hours."]}}